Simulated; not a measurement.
{"formula": "Ba4HgIn", "space_group": "P4/mmm", "property": "relaxed structure and formation energy", "method": {"name": "r²SCAN", "program": "our DFT code", "known_error": "On layered and molecular crystals in our tests, it missed measured formation enthalpies by 0.09 eV per atom on average, and without dispersion forces made volumes 4% too large. Its competing phases and elements may have used any of our builds. Put on one zero, their energies agreed within 0.13 meV per atom in nine of ten, but about one magnetic run in fifty ended in another state."}, "notes": ["A learned potential took the relaxation's first steps, and DFT finished it. No distortion of lower symmetry was looked for, except any that an order of spins or orbitals brings, so the crystal may be unstable against one.", "The values with spin–orbit coupling rest on a further run, with no atom moved and the spins started along c. All the others leave it out. In our tests on six compounds, our DFT code and VASP differed by 0.01 eV per atom on average in the coupling's effect on the formation energy.", "The hull is built from a list of measured and predicted phases of these elements, in the same method. Most of those were relaxed by a learned potential and then loosely by DFT, which in a few left the potential's cell as it was.", "The states at the Fermi level are averaged over about 0.1 eV.", "A label such as Ba1 counts that element's sites, in the structure's order.", "Our list of phases has no other structure of this formula, so none was compared."], "caution": "Some of these results are doubtful; see the notes after them.", "structure": {"cell": {"a": 4.252, "c": 15.653}, "sites": [["Ba", "2g", 0, 0, 0.3705], ["Ba", "2h", 0.5, 0.5, 0.1242], ["Hg", "1a", 0, 0, 0], ["In", "1d", 0.5, 0.5, 0.5]], "relaxed_in": "r²SCAN", "before_relaxation": {"source": "a calculated one from the Open Quantum Materials Database", "space_group": "P4/mmm", "cell": {"a": 4.274, "c": 15.177}, "sites": [["Ba", "2g", 0, 0, 0.3667], ["Ba", "2h", 0.5, 0.5, 0.1292], ["Hg", "1a", 0, 0, 0], ["In", "1d", 0.5, 0.5, 0.5]]}}, "values": {"formation_energy_eV_per_atom": -0.427, "energy_above_hull_meV_per_atom": 13, "cohesive_energy_eV_per_atom": 2.26, "band_gap_eV": 0.0, "states_at_fermi_level_per_eV_per_atom": 0.62, "unenhanced_sommerfeld_coefficient_mJ_per_K2_per_mol_of_atoms": 1.47, "density_g_per_cm3": 5.07, "volume_Å3_per_atom": 47.16, "magnetic_order": "ferromagnetic", "kind_of_order_is_decided_in_this_method": false, "net_moment_μB_per_formula_unit": 0.25, "formation_energy_with_spin_orbit_eV_per_atom": -0.446, "band_gap_with_spin_orbit_eV": 0.0, "states_at_fermi_level_with_spin_orbit_per_eV_per_atom": 0.64, "dimensions_of_bonding": 2, "is_polar": false, "nearest_neighbours_Å": {"Ba–Hg": 3.58, "Ba–In": 3.63}, "neighbours": {"Ba1": "4 In at 3.63 Å and 5 Ba (1 at 4.05 and 4 at 4.25 Å)", "Ba2": "4 Hg at 3.58 Å and 5 Ba (1 at 3.89 and 4 at 4.25 Å)", "Hg": "8 Ba at 3.58 Å [cube]", "In": "8 Ba at 3.63 Å [cube]"}, "lowest_mixture_of_other_formulas": [{"formula": "Ba28In11", "space_group": "Imm2", "share_of_atoms": 0.591, "formation_energy_eV_per_atom": -0.395, "structure_is_by_analogy": true}, {"formula": "Ba2Hg", "space_group": "I4/mmm", "share_of_atoms": 0.227, "formation_energy_eV_per_atom": -0.435, "structure_is_from": "the Materials Project"}, {"formula": "BaHg", "space_group": "Pm-3m", "share_of_atoms": 0.182, "formation_energy_eV_per_atom": -0.593, "structure_is_from": "the Materials Project"}], "energy_above_that_mixture_meV_per_atom": 13}, "notes_on_the_results": {"notes": ["The strongest bonds, judged by their lengths, form layers, and the shortest contact between those is Ba–Ba at 4.89 Å.", "The formation energy is relative to bcc Ba, solid Hg and tetragonal In.", "The relaxed crystal is itself among the listed phases, one from OQMD.", "The magnetic order is undecided, since the lowest states are too close to rank with confidence. DFT often gives a metal weak moments that the real one lacks, so this one's may not be real."]}, "run_times": {"relaxation_and_ground_state": ["The learned potential PET-MAD, first guess at the structure, which DFT may not use (6 atoms): 10 s on 4 vCPUs (AMD EPYC).", "Our DFT code, r²SCAN single point, 7 runs: from 11 s (6 atoms, 144 k-points, light settings) to 1.8 min (12 atoms, 72 k-points, spin-polarised, light settings) on 4 vCPUs (Intel Xeon), summing to 4.9 min.", "Our DFT code, r²SCAN single point, 2 runs (12 atoms, 72 k-points, spin-polarised, light settings): 12 to 13 s each on 16 vCPUs (Intel Xeon).", "Our DFT code, r²SCAN relaxation, 5 runs: from 20 s (6 atoms, 144 k-points, spin-polarised, 5 steps) to 59 s (12 atoms, 200 k-points, spin-polarised, 4 steps) on 16 vCPUs (Intel Xeon), summing to 3.4 min.", "Our DFT code, r²SCAN relaxation (12 atoms, 243 k-points, spin-polarised, 4 steps): 24 min on 16 vCPUs (Intel Xeon).", "Our DFT code, r²SCAN single point with band energies (6 atoms, 400 k-points, bands at 102 k-points, spin-polarised): 36 s on 16 vCPUs (Intel Xeon).", "Our DFT code, r²SCAN single point with density of states (6 atoms, 98 k-points, 784-point k-mesh for the density of states, spin-polarised): 18 s on 16 vCPUs (Intel Xeon).", "Our DFT code, r²SCAN+SOC single point with density of states (6 atoms, 98 k-points, 784-point k-mesh for the density of states): 24 s on 16 vCPUs (AMD EPYC).", "Together these used 8.0 vCPU-hours."]}}